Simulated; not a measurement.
{"material": "amorphous Hf₆₇Si₁₄Ba₁₃Al₆ oxide", "nominal_atomic_percent": {"Al": 2.11, "Ba": 4.58, "Hf": 23.59, "O": 64.79, "Si": 4.93}, "how_its_cells_were_made": "The learned potential PET-MAD-S 1.6 cooled 6 melts of about 100 atoms (starting temperature 4000 to 4500 K) at 89 to 99 K/ps, with its pressure corrected to DFT's, to 45% of their starting temperature, and then to 300 K in a few ps. VASP, in r²SCAN+rVV10 without spin, then relaxed each glass's atoms and volume at 0 K. Springs kept the hot anions from pairing. So fast a quench leaves more disorder than a real glass has, and the composition may really crystallise or unmix.", "cells": 6, "density": {"method": "The volume that VASP's r²SCAN+rVV10 gave after the learned potential's quench.", "known_error": "It was 4% from the measured density (root mean square) in 45 oxide glasses and dense films.", "g_per_cm3": 7.4}, "thermal_conductivity": {"method": "Calculated by the harmonic theory of Allen and Feldman, in r²SCAN+rVV10 without spin, by our plane-wave PAW DFT code. That relaxed each cell's atoms again at its volume, to 0.003 eV/Å, and found its force constants by perturbation theory, at 500 eV and Γ. They were interpolated to 4×4×4 wavevectors, with the long-ranged forces of the Born charges. A mode's diffusivity sums its couplings to the others by the heat flux, and we gave that sum's delta function a Gaussian's standard deviation of 1.1 to 1.2 meV, which is four spacings of the lower half of the modes. The modes have Bose–Einstein statistics, and the structure is frozen at every temperature. Anharmonicity, the long free paths of sound waves, any electrons' heat and a film's interfaces are left out.", "known_error": "It usually reads low, and it failed its check on films. For about 55 bulk oxide glasses at room temperature, it gave a median 0.8 of the measured value, and 0.65 to 1.1 for eight in ten. About a quarter of those were measured as diffusivities, which we multiplied by our own heat capacities. For 19 oxide and nitride films the median was 0.8 too, but that range was 0.5 to 1.6, and it predicted the changes between one laboratory's films no better than assuming none. In–Zn and In–Ga–Zn oxides read 0.45 to 0.75, and no oxide of Hf or Zr could be checked. Other temperatures are nearly unchecked, and the cold values can be much lower still, as Si₃N₄'s was at 100 K.", "numerical_tests": "In tests on three to fourteen oxide cells each, other k-points, a higher cutoff or HSE06 moved the value at 300 K by under 2%. Twice the atoms moved Al₂O₃'s by 2%, and SiO₂'s by −1 ± 8%. VASP's force constants, with our own sum, agreed within 3% in two cells.", "at_300_k_w_per_m_k": 0.658, "its_standard_error_over_the_cells": 0.02, "by_cell_at_300_k_w_per_m_k": {"1": 0.639, "2": 0.673, "3": 0.687, "4": 0.649, "5": 0.7, "6": 0.598}, "thermal_diffusivity_at_300_k_mm2_per_s": 0.293, "by_temperature_w_per_m_k": {"100 K": 0.336, "150 K": 0.454, "200 K": 0.543, "250 K": 0.61, "300 K": 0.658, "400 K": 0.719, "500 K": 0.753, "600 K": 0.774}}, "minimum_thermal_conductivity": {"method": "Cahill and Pohl's formula, for comparison, with the speeds of sound from Voigt's averages of VASP's r²SCAN+rVV10 elastic constants. For those a learned potential proposed how the ions follow a strain.", "known_error": "For about 75 oxides and nitrides, the value at 300 K was a median 1.0 times the measured one, and 0.7 to 1.6 for eight in ten. Such cells' Young's moduli average about a fifth under the measured ones, so the speeds are probably a tenth low.", "longitudinal_and_transverse_speeds_km_per_s": [4.53, 2.37], "at_300_k_w_per_m_k": 0.83, "at_high_temperature_w_per_m_k": 0.9}, "thermodynamics": {"method": "Our harmonic sums over the same r²SCAN+rVV10 modes of our DFT code, at constant volume.", "known_error": "They weren't checked against measurements. They leave out anharmonicity, expansion, the glass transition and the configurational entropy.", "heat_capacity_j_per_g_k": {"100 K": 0.133, "150 K": 0.192, "200 K": 0.24, "250 K": 0.276, "300 K": 0.303, "400 K": 0.339, "500 K": 0.361, "600 K": 0.374}, "vibrational_entropy_at_300_k_j_per_k_and_mole_of_atoms": 20.4, "zero_point_energy_mev_per_atom": 71.4}, "vibrations": {"method": "Our sums over the same harmonic r²SCAN+rVV10 modes and Allen–Feldman diffusivities of our DFT code, with the cells pooled. A participation ratio is 1 where all atoms share a mode's energy equally.", "known_error": "They weren't checked against measurements. In four cells of various glasses, VASP's wavenumbers agreed within about 5 cm⁻¹ (root mean square). So small a cell describes the lowest band poorly, and overstates a localised mode's participation ratio.", "columns": ["per cent of the modes", "their mean diffusivity in mm²/s", "per cent of the conductivity at 300 K", "their mean participation ratio at Γ", "per cent of the infrared intensity at Γ, by the Born charges of every cell"], "by_wavenumber_per_cm": {"0 to 100": [11.7, 0.459, 24.6, 0.2, 0.9], "100 to 200": [18.3, 0.305, 24.8, 0.3, 4.3], "200 to 300": [14.2, 0.236, 13.8, 0.33, 13.1], "300 to 400": [12.5, 0.252, 11.5, 0.32, 18.9], "400 to 500": [12.5, 0.271, 10.8, 0.3, 20.0], "500 to 600": [11.5, 0.259, 8.0, 0.28, 15.5], "600 to 700": [6.6, 0.295, 4.3, 0.23, 7.5], "700 to 800": [5.3, 0.17, 1.6, 0.16, 4.9], "800 to 900": [2.8, 0.068, 0.3, 0.07, 4.0], "900 to 1000": [3.1, 0.085, 0.3, 0.06, 6.4], "1000 to 1100": [1.5, 0.123, 0.1, 0.04, 4.7]}}, "dielectric_response": {"method": "Perturbation theory in r²SCAN+rVV10 by our DFT code, on a shifted 2×2×2 mesh, with the ions' part from the harmonic modes at Γ. One soft mode can dominate that part in a cell, so these are medians over every cell.", "known_error": "These weren't themselves checked against measurements. In 356 oxide cells both constants were a median 2% above those of a method in VASP, whose static constant erred by about 25% against measured oxides. That one was 1.6 to 1.8 times too high for five of nine films with much La or Zr, and only 0.4 to 0.6 of the four highest measured constants, those of Nb₂O₅, SrTa₂O₆, LaLuO₃ and a bismuth borate.", "electronic_dielectric_constant": 3.69, "static_dielectric_constant": 15.0, "mean_born_charges_e": {"Al": 2.89, "Ba": 2.82, "Hf": 4.75, "O": -2.28, "Si": 3.44}}, "run_times": ["r²SCAN+rVV10 relaxation, perturbation theory with a field and Allen–Feldman sums in our DFT code, 6 runs (99 to 102 atoms): 677 to 845 s each on 16 vCPUs (AMD EPYC)."]}